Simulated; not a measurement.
{"formula": "ScIrSi3", "space_group": "I4mm", "property": "relaxed structure and formation energy", "method": {"name": "r²SCAN", "program": "dft", "known_error": "On alloys and other crystals with few anions or none in our tests, it missed measured formation enthalpies by 0.05 eV per atom and volumes by 1.5% on average. Its competing phases and elements may have used any of our builds. Put on one zero, their energies agreed within 0.13 meV per atom in nine of ten, but about one magnetic run in fifty ended in another state."}, "notes": ["A learned potential took the relaxation's first steps, and DFT finished it. No distortion of lower symmetry was looked for, except any that an order of spins or orbitals brings, so the crystal may be unstable against one.", "The values with spin–orbit coupling rest on a further run, with no atom moved. All the others leave it out.", "The hull is built from a list of measured and predicted phases of these elements, in the same method. Most of those were relaxed by a learned potential and then loosely by DFT, which in a few left the potential's cell as it was.", "In our tests the cohesive energies of 22 transition metals missed by 0.4 eV per atom on average, and a compound carries its elements' errors in proportion.", "The states at the Fermi level are averaged over about 0.1 eV.", "A label such as Si1 counts that element's sites, in the structure's order.", "The formation energy is relative to hcp Sc (ferromagnetic in r²SCAN, unlike the real metal; the moments lower that metal by about 40 meV per Sc atom), fcc Ir and diamond Si.", "Our list of phases has no other structure of this formula, so none was compared."], "structure": {"cell": {"a": 4.063, "c": 9.804}, "sites": [["Sc", "2a", 0, 0, 0], ["Ir", "2a", 0, 0, 0.3411], ["Si", "2a", 0, 0, 0.5741], ["Si", "4b", 0, 0.5, 0.2242]], "relaxed_in": "r²SCAN", "before_relaxation": {"source": "a guess, made by putting other elements into another crystal's structure, and relaxing or resizing it with learned potentials", "space_group": "I4mm", "cell": {"a": 4.041, "c": 9.839}, "sites": [["Sc", "2a", 0, 0, 0], ["Ir", "2a", 0, 0, 0.3488], ["Si", "2a", 0, 0, 0.5809], ["Si", "4b", 0, 0.5, 0.2304]]}}, "values": {"formation_energy_eV_per_atom": -0.655, "energy_above_hull_meV_per_atom": 108, "cohesive_energy_eV_per_atom": 5.69, "band_gap_eV": 0.0, "states_at_fermi_level_per_eV_per_atom": 0.27, "unenhanced_sommerfeld_coefficient_mJ_per_K2_per_mol_of_atoms": 0.63, "density_g_per_cm3": 6.6, "volume_Å3_per_atom": 16.18, "magnetic_order": "none", "formation_energy_with_spin_orbit_eV_per_atom": -0.65, "band_gap_with_spin_orbit_eV": 0.0, "states_at_fermi_level_with_spin_orbit_per_eV_per_atom": 0.27, "dimensions_of_bonding": 3, "is_polar": true, "nearest_neighbours_Å": {"Ir–Si": 2.28, "Sc–Si": 2.96}, "neighbours": {"Sc": "12 Si (4 at 2.96, 4 at 2.99 and 4 at 3.38 Å) and 5 Ir (4 at 3.27 and 1 at 3.34 Å)", "Ir": "5 Si (1 at 2.28 and 4 at 2.33 Å) and 5 Sc (4 at 3.27 and 1 at 3.34 Å)", "Si1": "1 Ir at 2.28 Å, 4 Si at 2.51 Å and 4 Sc at 2.96 Å", "Si2": "2 Ir at 2.33 Å, 2 Si at 2.51 Å and 4 Sc (2 at 2.99 and 2 at 3.38 Å) [4 more Si at 2.87 Å]"}, "lowest_mixture_of_other_formulas": [{"formula": "Sc5Ir4Si10", "space_group": "P4/mbm", "share_of_atoms": 0.691, "formation_energy_eV_per_atom": -0.898, "structure_is_from": "the Materials Project"}, {"formula": "ScIr3Si7", "space_group": "R-3c", "share_of_atoms": 0.2, "formation_energy_eV_per_atom": -0.715, "structure_is_from": "the Materials Project"}, {"formula": "Si", "share_of_atoms": 0.109}], "energy_above_that_mixture_meV_per_atom": 108}, "notes_on_the_results": {"notes": ["The relaxed crystal is itself among the listed phases, one built by analogy with a form of YIrSi₃.", "No lower state came from starting with parallel or opposed spins.", "Its electrons could fill whole bands, but these overlap the next by at least 1.57 eV."]}, "run_times": {"relaxation_and_ground_state": ["The learned potential PET-MAD, first guess at the structure, which DFT may not use (5 atoms): 12 s on 4 vCPUs (AMD EPYC).", "r²SCAN single point, 11 runs: from 7 s (5 atoms, 400 k-points, light settings) to 55 s (10 atoms, 216 k-points, spin-polarised, light settings) on 4 vCPUs (Intel Xeon), summing to 3.3 min.", "r²SCAN single point (10 atoms, 256 k-points, spin-polarised, light settings): 12 s on 16 vCPUs (Intel Xeon).", "r²SCAN relaxation (5 atoms, 512 k-points, 6 steps): 28 s on 4 vCPUs (Intel Xeon).", "r²SCAN single point with band energies (5 atoms, 576 k-points, bands at 284 k-points): 18 s on 4 vCPUs (Intel Xeon).", "r²SCAN single point with density of states (5 atoms, 243 k-points, 1,944-point k-mesh for the density of states): 15 s on 4 vCPUs (Intel Xeon).", "r²SCAN+SOC single point with density of states (5 atoms, 243 k-points, 1,944-point k-mesh for the density of states): 13 s on 16 vCPUs (Intel Xeon).", "Together these used 25 vCPU-minutes."]}}